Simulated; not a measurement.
{"material": "amorphous SiO₂/largely crystalline HfO₂ with an oxide layer of 75% Nb and 25% Ga", "family": "dipole layers between amorphous silica and largely crystalline hafnia", "design": {"dopant": "Ga", "codopant": "Nb", "share": 75}, "added_cations_1e14_per_cm2": {"Ga": 1.81, "Nb": 5.44}, "method": "Learned potentials made this structure. NEP89 quenched the two films, and PET-MAD relaxed them, and then, with every mass set to 25 u, melted the middle of the stack at 5000 K, held it at 3200 K for 4.5 ps, cooled it to 1400 K in 9 ps and then to 100 K, and relaxed it. r²SCAN at 500 eV (PAW, Γ point, dipole correction) then relaxed it for up to 12 steps, towards 0.12 eV/Å. Atoms tagged 0 stayed where the potentials put them, and those tagged 2 moved as one body. The undoped stacks' and crystalline oxides' values were calculated beforehand in the DFT code, with the same PAW files. A threshold shift is the vacuum step of a blank, which is the same stack with a layer of HfO₂, less this stack's.", "check_against_measurements": "This method missed its check: for six elements, differences between mean shifts were 0.32 V off, where 0.25 was allowed and predicting no change gives 0.44. That supports a large change's direction, and not its size. The other quantities are unchecked. No measured shift was compared for Ga. No measured shift was compared for Nb.", "limits": "There is no silicon channel, gate metal or fixed charge, and the layer was put at the interface by hand. The potentials have no explicit long-range electrostatics. PET-MAD's energies favour large dipoles more than r²SCAN's do, so it probably exaggerates differences between layers. The slab's free faces can set its gap. The melt's height is fixed by an assumed volume for each oxide, which the added thickness mostly repeats.", "note": "This is one small glass. Its step scatters from glass to glass by 0.6 to 1.2 V, depending on the layer, so only the mean of many is a prediction. A state's shares are as the DFT code divides it among the atoms, and another division would give other shares.", "zero_of_the_shifts": "The blank only adds HfO₂ to HfO₂, which should shift nothing, yet its vacuum step lies 0.26 ± 0.05 V from that of the stack with no layer, for an unknown cause. So the zero of these shifts is unsure by about that much, and those from the blank were mostly more negative than the measured ones. This layer's mean shift is negative from the blank and positive from the stack with no layer, so the calculation doesn't show which way it moves a threshold.", "threshold_shift_of_all_cells_V": {"mean": -0.053, "standard_error": 0.064, "cells": 125, "mean_from_the_stack_with_no_layer": 0.201}, "r2SCAN": {"vacuum_step_hafnia_less_silica_eV": -1.983, "slab_gap_eV": 3.332, "highest_filled_state_shares": {"Si": 0.02, "O": 0.96, "Hf": 0.01, "Nb": 0.0, "Ga": 0.01}, "lowest_empty_state_shares": {"Si": 0.01, "O": 0.3, "Hf": 0.04, "Nb": 0.65, "Ga": 0.0}, "threshold_shift_V": 0.742, "largest_force_left_eV_per_angstrom": 0.12, "dopants": {"Ga": {"effective_coordination_number": 4.09, "oxygen_bond_angstrom": 1.848, "share_of_its_oxygens_on_Si": 0.11, "share_of_its_oxygens_on_Hf": 0.56}, "Nb": {"effective_coordination_number": 4.52, "oxygen_bond_angstrom": 1.908, "share_of_its_oxygens_on_Si": 0.23, "share_of_its_oxygens_on_Hf": 0.5}}, "Si_O_Si_bridges": 42, "oxygens_on_one_Si": 12, "O_O_bonds": 0}, "structure_from_the_learned_potentials": {"cell_angstrom": [10.5, 10.5, 30.0], "elements": "Si Si O O O O Si Si O Si Si Si O O Si O O O O O Si Si Si O Si Si O O Si Si O Si O O O O O Si Si O O O O O O O O O O O Si O Si O O O Si O O O Si O O O O O O O O Si Si O O O O O Hf Hf Hf O O O Hf O O O O O Hf O Hf O Hf O O O O Hf O O Hf O Hf Hf Hf O O Hf Hf O Hf O O O O O Hf O O O O O Hf Hf Hf O Hf O Hf O O O O O O Hf O O O O O Hf O Hf Nb O O O O Nb Ga O O Ga O O Nb O O O O Nb O O Nb Nb O O O O", "tags": "11101110100010000010101010011111000100001110011001001010010111100110010111211111121212222121212112221222111211222212111221212112221111222222112111111111111111111111111111", "positions_angstrom": [[2.165, 7.74, 11.331], [7.814, 1.259, 9.289], [1.928, 5.612, 9.719], [2.651, 1.291, 7.436], [3.574, 6.92, 11.529], [8.578, 1.583, 10.744], [4.688, 5.741, 11.698], [8.625, 1.405, 6.326], [9.042, 2.347, 13.532], [2.862, 2.906, 7.366], [1.826, 6.92, 8.719], [10.411, 3.842, 6.276], [5.092, 5.44, 13.232], [6.499, 3.457, 7.6], [7.624, 4.631, 7.644], [4.256, 3.054, 6.445], [7.015, 5.874, 6.82], [8.949, 10.359, 5.904], [6.104, 5.93, 10.943], [7.37, 8.236, 5.778], [7.179, 2.414, 11.29], [3.783, 0.12, 7.473], [2.642, 4.244, 10.179], [3.461, 9.398, 6.442], [6.326, 10.263, 12.204], [7.291, 8.768, 8.984], [8.755, 1.414, 7.969], [7.586, 7.734, 10.139], [9.974, 6.349, 12.587], [7.623, 6.114, 10.394], [8.942, 6.157, 11.346], [1.821, 1.816, 11.65], [2.096, 7.242, 5.573], [6.136, 8.044, 8.094], [7.091, 1.838, 5.84], [0.381, 0.984, 15.935], [9.135, 4.276, 7.189], [0.604, 6.722, 6.06], [6.324, 7.329, 6.63], [3.176, 3.6, 8.825], [0.325, 9.859, 13.551], [0.948, 6.992, 12.161], [7.533, 4.591, 14.42], [7.843, 4.937, 9.207], [9.776, 2.42, 5.694], [7.908, 9.921, 11.977], [1.549, 8.032, 9.817], [1.421, 3.504, 6.859], [3.222, 7.095, 7.896], [5.882, 9.584, 13.579], [3.409, 7.758, 6.418], [8.639, 8.682, 8.025], [10.27, 1.388, 17.405], [4.869, 7.239, 5.909], [5.215, 9.898, 11.078], [10.0, 7.893, 5.795], [8.78, 8.806, 6.376], [3.148, 1.178, 10.938], [7.026, 10.352, 9.232], [5.76, 1.282, 15.266], [8.562, 3.89, 13.354], [6.363, 1.443, 12.285], [1.62, 3.285, 10.974], [5.224, 0.85, 7.249], [3.758, 9.966, 8.934], [9.906, 4.824, 13.197], [3.952, 4.434, 11.104], [0.204, 5.249, 5.44], [0.657, 6.54, 7.678], [3.69, 10.182, 10.59], [5.748, 2.313, 6.728], [6.614, 2.318, 9.759], [3.136, 0.359, 15.198], [5.974, 2.451, 20.711], [7.937, 2.406, 24.555], [4.965, 4.261, 15.934], [9.42, 0.576, 12.652], [5.077, 4.38, 20.4], [2.422, 5.952, 19.14], [5.98, 9.616, 16.522], [0.742, 4.809, 18.923], [2.687, 5.91, 24.549], [5.056, 7.546, 20.391], [10.378, 2.408, 24.498], [0.942, 2.409, 20.888], [7.939, 5.904, 24.55], [2.68, 9.409, 24.552], [10.332, 7.661, 22.541], [9.083, 7.658, 24.128], [6.828, 0.388, 19.21], [6.496, 9.405, 23.028], [6.244, 4.296, 18.593], [9.084, 0.655, 24.13], [3.719, 9.547, 17.486], [7.609, 4.152, 22.738], [1.483, 7.809, 19.085], [6.45, 7.733, 18.748], [3.83, 0.657, 24.128], [5.082, 0.656, 22.543], [7.612, 0.653, 22.742], [7.372, 2.428, 18.892], [5.083, 7.655, 22.541], [3.83, 7.658, 24.125], [3.833, 4.158, 24.129], [10.302, 0.721, 20.488], [1.113, 9.562, 20.884], [2.056, 5.684, 17.079], [1.247, 5.91, 23.022], [2.434, 9.761, 19.029], [6.274, 9.241, 20.942], [6.497, 5.904, 23.027], [7.61, 7.657, 22.74], [5.082, 4.156, 22.545], [10.334, 0.657, 22.542], [8.879, 7.147, 19.378], [10.379, 5.91, 24.495], [10.475, 7.782, 20.409], [3.722, 5.948, 20.778], [3.612, 4.153, 18.987], [2.36, 7.661, 22.734], [2.362, 0.66, 22.736], [0.802, 5.938, 20.948], [6.496, 2.403, 23.028], [5.088, 0.461, 20.406], [1.244, 9.41, 23.022], [3.378, 0.943, 19.557], [10.225, 3.958, 20.395], [10.374, 9.41, 24.497], [1.247, 2.409, 23.024], [2.685, 2.409, 24.554], [8.571, 4.241, 19.277], [4.097, 7.023, 18.526], [8.568, 9.217, 17.502], [6.331, 5.895, 20.861], [5.121, 9.405, 24.495], [9.084, 4.154, 24.125], [5.127, 2.405, 24.502], [5.129, 5.909, 24.501], [7.932, 9.406, 24.56], [2.361, 4.159, 22.738], [6.725, 6.401, 16.581], [7.84, 5.833, 18.218], [10.333, 4.155, 22.539], [5.106, 7.848, 16.982], [4.528, 0.699, 16.464], [9.376, 5.43, 16.935], [1.15, 3.622, 15.388], [0.493, 0.38, 18.544], [2.707, 9.263, 11.533], [5.849, 5.488, 14.973], [4.465, 3.489, 17.512], [5.434, 1.926, 17.867], [0.379, 2.829, 17.773], [6.797, 10.249, 14.984], [8.671, 1.595, 17.574], [9.471, 7.315, 13.803], [7.768, 9.172, 19.039], [2.059, 2.033, 13.284], [0.488, 0.965, 11.492], [9.128, 9.504, 20.383], [8.563, 10.242, 14.707], [1.908, 1.846, 15.134], [8.886, 2.097, 20.343], [4.714, 7.035, 15.279], [0.576, 4.605, 16.929], [9.979, 8.862, 14.845], [0.559, 8.517, 16.154], [3.222, 2.323, 16.581], [3.841, 9.16, 20.348], [7.625, 3.798, 11.96]]}, "structure_after_r2SCAN": {"cell_angstrom": [10.5, 10.5, 30.0], "elements": "Si Si O O O O Si Si O Si Si Si O O Si O O O O O Si Si Si O Si Si O O Si Si O Si O O O O O Si Si O O O O O O O O O O O Si O Si O O O Si O O O Si O O O O O O O O Si Si O O O O O Hf Hf Hf O O O Hf O O O O O Hf O Hf O Hf O O O O Hf O O Hf O Hf Hf Hf O O Hf Hf O Hf O O O O O Hf O O O O O Hf Hf Hf O Hf O Hf O O O O O O Hf O O O O O Hf O Hf Nb O O O O Nb Ga O O Ga O O Nb O O O O Nb O O Nb Nb O O O O", "tags": "11101110100010000010101010011111000100001110011001001010010111100110010111211111121212222121212112221222111211222212111221212112221111222222112111111111111111111111111111", "positions_angstrom": [[2.224, 7.722, 11.332], [7.83, 1.247, 9.292], [1.951, 5.616, 9.726], [2.651, 1.291, 7.436], [3.631, 6.903, 11.565], [8.62, 1.548, 10.738], [4.736, 5.711, 11.726], [8.625, 1.405, 6.326], [9.129, 2.305, 13.518], [2.862, 2.906, 7.366], [1.826, 6.92, 8.719], [10.411, 3.842, 6.276], [5.122, 5.336, 13.255], [6.499, 3.457, 7.6], [7.624, 4.631, 7.644], [4.256, 3.054, 6.445], [7.015, 5.874, 6.82], [8.949, 10.359, 5.904], [6.165, 5.921, 11.007], [7.37, 8.236, 5.778], [7.231, 2.386, 11.296], [3.783, 0.12, 7.473], [2.674, 4.251, 10.184], [3.461, 9.398, 6.442], [6.385, 10.235, 12.199], [7.291, 8.768, 8.984], [8.755, 1.414, 7.969], [7.594, 7.73, 10.136], [10.034, 6.322, 12.563], [7.655, 6.112, 10.397], [8.994, 6.152, 11.325], [1.886, 1.806, 11.644], [2.096, 7.242, 5.573], [6.136, 8.044, 8.094], [7.091, 1.838, 5.84], [0.533, 0.839, 15.969], [9.135, 4.276, 7.189], [0.604, 6.722, 6.06], [6.324, 7.329, 6.63], [3.176, 3.6, 8.825], [0.445, 9.836, 13.501], [1.009, 6.963, 12.154], [7.617, 4.516, 14.422], [7.843, 4.937, 9.207], [9.776, 2.42, 5.694], [7.966, 9.892, 11.963], [1.576, 8.031, 9.826], [1.421, 3.504, 6.859], [3.222, 7.095, 7.896], [5.961, 9.538, 13.574], [3.409, 7.758, 6.418], [8.639, 8.682, 8.025], [10.423, 1.256, 17.431], [4.869, 7.239, 5.909], [5.256, 9.89, 11.082], [10.0, 7.893, 5.795], [8.78, 8.806, 6.376], [3.205, 1.174, 10.923], [7.026, 10.352, 9.232], [5.925, 1.172, 15.332], [8.641, 3.845, 13.335], [6.425, 1.415, 12.299], [1.679, 3.297, 11.02], [5.224, 0.85, 7.249], [3.758, 9.966, 8.934], [9.968, 4.794, 13.166], [4.007, 4.434, 11.073], [0.204, 5.249, 5.44], [0.657, 6.54, 7.678], [3.733, 10.172, 10.586], [5.748, 2.313, 6.728], [6.649, 2.316, 9.773], [3.294, 0.226, 15.174], [6.123, 2.288, 20.741], [8.074, 2.24, 24.57], [5.069, 4.1, 15.952], [9.491, 0.538, 12.626], [5.223, 4.214, 20.411], [2.575, 5.793, 19.143], [6.118, 9.456, 16.487], [0.848, 4.718, 18.926], [2.824, 5.745, 24.563], [5.201, 7.386, 20.403], [10.516, 2.243, 24.512], [1.088, 2.25, 20.904], [8.076, 5.739, 24.565], [2.818, 9.244, 24.567], [10.47, 7.496, 22.556], [9.221, 7.492, 24.142], [6.983, 0.225, 19.228], [6.634, 9.24, 23.042], [6.375, 4.126, 18.6], [9.222, 0.489, 24.144], [3.883, 9.43, 17.517], [7.747, 3.987, 22.753], [1.622, 7.654, 19.101], [6.6, 7.579, 18.768], [3.968, 0.491, 24.143], [5.22, 0.49, 22.558], [7.749, 0.488, 22.756], [7.518, 2.264, 18.899], [5.221, 7.489, 22.556], [3.968, 7.493, 24.14], [3.97, 3.992, 24.144], [10.45, 0.563, 20.506], [1.262, 9.4, 20.9], [2.224, 5.499, 17.088], [1.385, 5.745, 23.036], [2.577, 9.606, 19.055], [6.421, 9.079, 20.962], [6.634, 5.739, 23.041], [7.748, 7.491, 22.754], [5.22, 3.99, 22.559], [10.472, 0.491, 22.557], [9.02, 6.989, 19.39], [10.517, 5.744, 24.51], [10.618, 7.61, 20.416], [3.874, 5.787, 20.789], [3.746, 3.992, 19.007], [2.498, 7.495, 22.748], [2.499, 0.494, 22.751], [0.95, 5.773, 20.97], [6.633, 2.237, 23.043], [5.23, 0.303, 20.416], [1.382, 9.245, 23.037], [3.495, 0.786, 19.617], [10.378, 3.795, 20.388], [10.512, 9.245, 24.512], [1.385, 2.243, 23.039], [2.823, 2.244, 24.568], [8.697, 4.082, 19.314], [4.23, 6.9, 18.547], [8.725, 9.085, 17.526], [6.477, 5.729, 20.873], [5.259, 9.24, 24.51], [9.221, 3.988, 24.14], [5.265, 2.24, 24.516], [5.267, 5.744, 24.516], [8.07, 9.24, 24.575], [2.499, 3.993, 22.753], [6.813, 6.235, 16.608], [7.975, 5.671, 18.225], [10.471, 3.989, 22.554], [5.248, 7.705, 16.994], [4.66, 0.545, 16.475], [9.494, 5.277, 16.955], [1.262, 3.445, 15.429], [0.641, 0.236, 18.564], [2.762, 9.246, 11.531], [5.914, 5.352, 14.983], [4.578, 3.316, 17.525], [5.535, 1.756, 17.925], [0.506, 2.701, 17.841], [6.935, 10.145, 14.964], [8.818, 1.453, 17.58], [9.536, 7.292, 13.776], [7.92, 9.009, 19.055], [2.164, 1.951, 13.28], [0.546, 0.971, 11.466], [9.284, 9.339, 20.394], [8.697, 10.196, 14.693], [2.043, 1.692, 15.121], [9.034, 1.922, 20.343], [4.807, 6.911, 15.304], [0.71, 4.463, 16.941], [10.131, 8.82, 14.8], [0.75, 8.429, 16.063], [3.334, 2.15, 16.606], [3.994, 9.004, 20.363], [7.696, 3.765, 11.957]]}, "run_times": ["melt and quench of 2 cells with the learned potential PET-MAD, 64 runs (170 atoms): 2,083 to 6,668 s each on 4 vCPUs (AMD EPYC, Intel Xeon).", "r²SCAN relaxation, 128 runs (170 atoms): 102 to 1,479 s each on 16 vCPUs (AMD EPYC, Intel Xeon).", "HSE06 single point, 4 runs (170 atoms): 487 to 857 s each on 16 vCPUs (AMD EPYC, Intel Xeon)."]}